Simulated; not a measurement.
{"series": "Crystals of M(C20H28) (C20H28 is CC(C)(C)C([c-]1cccc1)C([c-]1cccc1)C(C)(C)C)", "what_changes": "the metal M, or the crystal's form", "about": "These values are gathered from the members' own records, and the series may have further members that aren't given here. A pair of members is compared in the methods that have both. The methods disagree on it if two put it in opposite orders, each by more than any stated margin, and it's otherwise too close to tell if one is within that margin. Signs are counted likewise. A percentage is null where the mean size is within the margin. Agreement between methods doesn't show that they're right.", "quantities": [{"quantity": "the static energy of sublimation, in kJ/mol", "methods_and_checks": ["Plane-wave PAW DFT in VASP 6.6.1, at 520 eV, without spin–orbit coupling. rev-vdW-DF2 relaxed the crystal, with its cell and in its starting symmetry unless a mode at Γ proved clearly unstable, and the free molecule. r²SCAN-D4, r²SCAN+rVV10 and, in all but the dearest crystals, PBE0-D4 are single points on those structures. The compound is taken to stay this crystal and to evaporate whole: melting, other crystal forms, the loss of a ligand and decomposition weren't calculated, so a value doesn't show that it can be sublimed. In a check against measurements, rev-vdW-DF2 met our marks for enthalpies and temperatures, but missed our mark for changes between like compounds. They're mostly halides, carbonyls, cyclopentadienyls and β-diketonates, with no amide or alkoxide. Some vibrations, single points and gases' shapes were redone after its first scores. On 69 measured crystals the enthalpy's mean error was 13% in rev-vdW-DF2, 13% in r²SCAN-D4, 19% in r²SCAN+rVV10 and 11% in PBE0-D4, with biases of +8%, +3%, +17% and +3%. Part of that is the measurements', as two of one compound differ by 13% on average, in the 39 that have several. In rev-vdW-DF2 the change between 92 like pairs was off by 14 kJ/mol (81% of its mean size), with the right sign in 40 of the 53 changes of 10 kJ/mol or more. On 29, the kelvins at which a measured pressure is reached were off by 8%, 12%, 8% and 12%, in that order of methods, and the pressures by a mean 1.0, 1.6, 1.0 and 1.7 powers of ten. For the 16 metal-organics, hypothetical packings included, log10 of the calculated pressure over the measured one averaged +1.2, +1.9, +0.1 and +2.4, and 9 M(acac)3's entropies of sublimation were 12 to 20% too high, which r²SCAN+rVV10's high enthalpies offset. Hypothetical packings were off by 24% in 25 enthalpies and 15% in 6 temperatures, in rev-vdW-DF2. The worst temperature, ZrBr4's, was off by -44%."], "members": [{"member": "Fe(C20H28) in C2, COD 4101878", "rev-vdW-DF2": 113.6, "r²SCAN-D4": 99.4, "r²SCAN+rVV10": 117.8, "PBE0-D4": 94.9}, {"member": "Fe(C20H28) in Pbca, COD 4101877", "rev-vdW-DF2": 123.9, "r²SCAN-D4": 109.2, "r²SCAN+rVV10": 130.0, "PBE0-D4": 102.7}, {"member": "Ru(C20H28) in P2_12_12, COD 4101881", "rev-vdW-DF2": 121.8, "r²SCAN-D4": 107.0, "r²SCAN+rVV10": 128.1, "PBE0-D4": 100.8}, {"member": "Ru(C20H28) in Pbca, COD 4101880", "rev-vdW-DF2": 128.1, "r²SCAN-D4": 113.0, "r²SCAN+rVV10": 134.5, "PBE0-D4": 106.8}, {"member": "Os(C20H28) in Pbca, hypothetical, packed as its analogue in COD 4101880", "rev-vdW-DF2": 131.6, "r²SCAN-D4": 116.1, "r²SCAN+rVV10": 137.3, "PBE0-D4": 111.5}], "agreement": {"margin": 2.0, "all methods": {"on_each_member's_sign": {"agree": 5, "disagree": 0}, "on_each_pair's_order": {"agree": 9, "disagree": 0, "too_close_to_tell": 1}}, "r²SCAN-D4 against rev-vdW-DF2": {"on_each_member's_sign": {"agree": 5, "disagree": 0}, "on_each_pair's_order": {"agree": 10, "disagree": 0}, "mean_difference": -14.9, "mean_absolute_difference_as_percent_of_the_mean_size": 12.0, "mean_absolute_difference_in_changes_between_members_as_percent_of_their_mean_size": 7.1}, "r²SCAN+rVV10 against rev-vdW-DF2": {"on_each_member's_sign": {"agree": 5, "disagree": 0}, "on_each_pair's_order": {"agree": 9, "disagree": 0, "too_close_to_tell": 1}, "mean_difference": 5.74, "mean_absolute_difference_as_percent_of_the_mean_size": 4.6, "mean_absolute_difference_in_changes_between_members_as_percent_of_their_mean_size": 11.8}, "PBE0-D4 against rev-vdW-DF2": {"on_each_member's_sign": {"agree": 5, "disagree": 0}, "on_each_pair's_order": {"agree": 9, "disagree": 0, "too_close_to_tell": 1}, "mean_difference": -20.5, "mean_absolute_difference_as_percent_of_the_mean_size": 16.5, "mean_absolute_difference_in_changes_between_members_as_percent_of_their_mean_size": 14.9}}}]}